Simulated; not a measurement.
{"formula": "Fe4Al13", "space_group": "C2/m", "property": "relaxed structure and ground state", "method": {"name": "r²SCAN0", "program": "dft", "in_general": "The crystal is relaxed with density functional theory in a plane-wave PAW code, using r²SCAN0, a hybrid of r²SCAN with a quarter of exact exchange, with spin. DFT starts from a learned potential's guess (PET-MAD or PET-OMat) where that lies near the starting structure, and from the starting structure too where the guess goes far. A few collinear magnetic orders are tried wherever a moment survives, and the relaxation keeps the starting symmetry unless such an order lowers it. All this is at 0 K, for perfectly ordered crystals, without zero-point energy, spin–orbit coupling, a Hubbard U or long-range dispersion forces. Here r²SCAN relaxes each crystal first and searches its magnetic orders. r²SCAN0 then relaxes it again on a coarser k-mesh, and its energy is corrected to the usual mesh by the change that r²SCAN shows between the two. In HSE06, where we tested it, that leaves an error of about 2 meV per atom in an insulator, and up to 20 in a metal. Where both functionals give a crystal no moments and a gap of over 0.15 eV, and r²SCAN shows that the coarser mesh displaces its structure, that is corrected in the same way.", "caveats": ["In a magnetic alloy or element, r²SCAN0 has several states of the d orbitals, and one of lower symmetry may lie below this one. In our tests in HSE06 one did in four of eight such metals, by 0.04 to 0.21 eV per atom."]}, "notes": ["r²SCAN0 began from r²SCAN's result, and ran on a coarser k-mesh. Its energy is corrected to the usual mesh by the change that r²SCAN shows between the two, which in a metal leaves it uncertain by 5 to 20 meV per atom."], "caution": "Some of these results are doubtful; see the notes after them.", "values": {"volume_Å3_per_atom": 14.88, "density_g_per_cm3": 3.77, "formation_energy_eV_per_atom": -0.091, "band_gap_eV": 0.0, "magnetic_order": "ferrimagnetic", "net_spin_moment_μB_per_formula_unit": 0.33, "largest_atomic_spin_moment_μB": 2.67}, "structure": {"cell": {"a": 15.577, "b": 8.146, "c": 12.545, "beta": 107.49}, "sites": [["Fe", "4i", 0.0895, 0, 0.5178], ["Fe", "4i", 0.0942, 0, 0.8744], ["Fe", "4i", 0.4088, 0, 0.5155], ["Fe", "4i", 0.4186, 0, 0.1215], ["Fe", "8j", 0.1818, 0.303, 0.2222], ["Al", "2a", 0, 0, 0], ["Al", "4h", 0, 0.2562, 0.5], ["Al", "4i", 0.0132, 0, 0.6749], ["Al", "4i", 0.1721, 0, 0.2176], ["Al", "4i", 0.1877, 0, 0.7278], ["Al", "4i", 0.256, 0, 0.543], ["Al", "4i", 0.2631, 0, 0.9651], ["Al", "4i", 0.4185, 0, 0.7146], ["Al", "4i", 0.4252, 0, 0.9223], ["Al", "4i", 0.4336, 0, 0.33], ["Al", "8j", 0.0122, 0.2296, 0.1682], ["Al", "8j", 0.1334, 0.2165, 0.3912], ["Al", "8j", 0.1399, 0.2103, 0.0244], ["Al", "8j", 0.1792, 0.2829, 0.8359], ["Al", "8j", 0.1855, 0.2882, 0.6131]], "relaxed_in": "r²SCAN0", "starting_structure": "a calculated one from the Materials Project", "before_relaxation": {"space_group": "C2/m", "cell": {"a": 15.302, "b": 7.987, "c": 12.301, "beta": 107.75}, "sites": [["Fe", "4i", 0.0967, 0, 0.5145], ["Fe", "4i", 0.0979, 0, 0.8763], ["Fe", "4i", 0.4092, 0, 0.5121], ["Fe", "4i", 0.4154, 0, 0.118], ["Fe", "8j", 0.1806, 0.2944, 0.2231], ["Al", "2a", 0, 0, 0], ["Al", "4h", 0, 0.251, 0.5], ["Al", "4i", 0.0206, 0, 0.6709], ["Al", "4i", 0.1748, 0, 0.2184], ["Al", "4i", 0.1942, 0, 0.7283], ["Al", "4i", 0.2599, 0, 0.544], ["Al", "4i", 0.263, 0, 0.9627], ["Al", "4i", 0.4147, 0, 0.7135], ["Al", "4i", 0.426, 0, 0.9202], ["Al", "4i", 0.434, 0, 0.3266], ["Al", "8j", 0.0072, 0.2342, 0.1689], ["Al", "8j", 0.1318, 0.2133, 0.3906], ["Al", "8j", 0.1376, 0.2186, 0.0223], ["Al", "8j", 0.1778, 0.2797, 0.8352], ["Al", "8j", 0.1853, 0.2827, 0.6111]]}}, "notes_on_the_results": {"notes": ["Relaxed Fe₄Al₁₃: space group C2/m, 51 atoms in the primitive cell, 14.88 Å³ per atom, 3.77 g/cm³", "Neighbours: Fe1 has 10 Al at 2.47 to 2.85 Å and 1 Fe at 2.69 Å. Fe2 and Fe3 have 10 Al at 2.44 to 2.77 Å. Fe4 has 11 Al at 2.49 to 2.96 Å. Fe5 has 11 Al (9 at 2.47 to 2.61 and 2 at 3.17 to 3.24 Å). Al1 has 2 Fe at 2.45 Å (180° apart) and 10 Al (4 at 2.72, 4 at 2.78 and 2 at 3.20 Å) [distorted cuboctahedron]. Al2 has 4 Fe at 2.48 Å and 8 Al at 2.82 to 2.99 Å. Al3 has 3 Fe (1 at 2.44, 1 at 2.47 and 1 at 2.59 Å) and 7 Al at 2.60 to 2.99 Å. Al4 has 2 Fe at 2.47 Å (173° apart) and 11 Al at 2.89 to 3.20 Å. Al5 and Al8 have 4 Fe at 2.46 to 2.74 Å and 7 Al at 2.53 to 2.85 Å. Al6 has 2 Fe at 2.50 and 2.52 Å (166° apart) and 10 Al at 2.79 to 2.95 Å. Al7 has 4 Fe (1 at 2.53, 1 at 2.62 and 2 at 3.17 Å) and 10 Al at 2.74 to 2.97 Å. Al9 has 4 Fe (1 at 2.53, 2 at 2.61 and 1 at 2.65 Å) and 7 Al at 2.55 to 2.78 Å. Al10 has 3 Fe (1 at 2.47, 1 at 2.55 and 1 at 2.63 Å) and 7 Al at 2.53 to 2.89 Å. Al11 has 3 Fe (1 at 2.45, 1 at 2.59 and 1 at 2.61 Å) and 9 Al at 2.69 to 3.07 Å. Al12, Al14 and Al15 have 3 Fe at 2.49 to 2.85 Å and 9 Al at 2.67 to 3.14 Å. Al13 has 3 Fe (1 at 2.48, 1 at 2.49 and 1 at 2.96 Å) and 9 Al at 2.68 to 3.07 Å.", "Formation energy: −0.091 eV per atom, from ferromagnetic bcc Fe (space group Im-3m) and fcc Al (space group Fm-3m).", "Magnetism: undecided, since a doubled cell would be over our limit of 80 atoms, and so no order that alternates from cell to cell was tried. The results here are for the lowest order that was found without doubling the cell, which is ferrimagnetic, with a net moment of 0.33 μB per formula unit (μ₀M = 0.015 T). That doubt is from r²SCAN's search. Spins are parallel out to 3.21 Å, and opposed in all of the Fe2–Fe4 pairs at 4.08 Å and in none of the Fe1–Fe3 pairs at 4.10 Å. The moments within atomic spheres, whose radii are about 0.4 of each atom's shortest bond and so grow with it, are Fe1 2.65, Fe2 −2.31, Fe3 2.37, Fe4 2.67, Fe5 −2.55, Al2 −0.08, Al4 0.10, Al5 0.05, Al6 −0.06, Al7 0.05, Al12 −0.04, Al13 0.05 μB. This order is the lowest that a search in r²SCAN found from 20 collinear starts.", "A second start, with a U on the open shells, didn't converge in at least one of the states that were compared. So a lower state may have been missed, which can lie 0.2 eV per atom below this one. In a magnetic alloy or element, r²SCAN0 has several states of the d orbitals, and one of lower symmetry may lie below this one. In our tests in HSE06 one did in four of eight such metals, by 0.04 to 0.21 eV per atom.", "r²SCAN had relaxed the crystal to 14.09 Å³ per atom.", "Band gap (r²SCAN0): none, so it is a metal."]}, "run_times": {"this_calculation": ["The learned potential PET-OMat, first guess at the structure, which DFT may not use (51 atoms): 12 s on 4 vCPUs (AMD EPYC).", "r²SCAN single point, 14 runs (51 atoms): from 11 s (9 k-points, spin-polarised) to 4.7 min (48 k-points, spin-polarised, light settings) on 16 vCPUs, summing to 16 min.", "r²SCAN relaxation, 3 runs (51 atoms): from 28 s (72 k-points, 5 steps) to 2.0 min (64 k-points, spin-polarised, 7 steps) on 16 vCPUs (AMD EPYC), summing to 4.2 min.", "r²SCAN single point, 2 runs (51 atoms, 64 k-points, spin-polarised, light settings): 4.6 to 7.7 min each on 32 vCPUs (AMD EPYC).", "r²SCAN single point, 12 runs (51 atoms, spin-polarised, light settings): from 2.5 min to 40 min (both of those: 64 k-points) on 16 vCPUs, summing to 2.5 h.", "r²SCAN0 single point, 4 runs (51 atoms, 9 k-points): from 7.4 min to 77 min (spin-polarised) on 16 vCPUs, summing to 3.3 h.", "r²SCAN0 single point, with its SCF unconverged, 2 runs (51 atoms, 9 k-points, spin-polarised): 5.5 to 6.5 min each on 16 vCPUs.", "r²SCAN0 relaxation, 2 runs (51 atoms, 9 k-points, spin-polarised): 85 min (7 steps) and 3.1 h (8 steps) on 16 vCPUs (AMD EPYC).", "Together these used 180 vCPU-hours."]}}